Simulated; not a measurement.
{"formula": "Cs3As2", "space_group": "C2/c", "property": "magnetic ground state among collinear orders", "method": {"name": "r²SCAN+rVV10", "program": "dft", "known_error": "On metals with no moment on V to Ni or in an f shell in our tests, it told rightly whether a magnet has a net moment or is an antiferromagnet in 4 of 7, gave moments to 7 of 18 that have no magnetic order, and made weak magnets' moments several times too large. Its competing phases and elements may have used any of our builds. Put on one zero, their energies agreed within 0.13 meV per atom in nine of ten, but about one magnetic run in fifty ended in another state."}, "notes": ["The moments are spins alone, and a site's is that within a sphere whose radius is about 0.4 of its atom's shortest bond."], "caution": "Some of these results are doubtful; see the notes after them.", "values": {"magnetic_order": "ferromagnetic", "kind_of_order_is_decided_in_this_method": false, "net_moment_μB_per_formula_unit": 1.0, "magnetisation_T": 0.058, "site_moments_μB": {"As": 0.16}, "spin_polarisation_at_fermi_level_percent": -100, "whole_band_gap_of_the_insulating_spin_eV": 1.31, "list_of_orders": [{"order": "parallel spins", "energy_meV_per_magnetic_atom": 0}, {"order": "no moments", "energy_meV_per_magnetic_atom": 36}]}, "structure": {"cell": {"a": 9.262, "b": 9.45, "c": 9.452, "beta": 103.75}, "sites": [["Cs", "4e", 0, 0.1685, 0.25], ["Cs", "8f", 0.2098, 0.4575, 0.981], ["As", "8f", 0.0846, 0.2105, 0.6728]], "relaxed_in": "r²SCAN+rVV10", "starting_structure": "a calculated one, made by putting other elements into a structure from the Materials Project or the Crystallography Open Database and relaxing it with the learned potential PET-OMat"}, "ground_state": {"method": "r²SCAN+rVV10", "program": "dft", "energy_above_hull_meV_per_atom": 2}, "notes_on_the_results": {"notes": ["A rougher run with slight opposed spins ended close enough in energy to parallel spins that those may not be the lowest, so the kind of order isn't decided.", "By their coarse meshes of k-points, the list's energies can be several meV off.", "The polarisation is averaged over about 0.1 eV, and is negative since it favours the minority spin.", "DFT often gives a metal weak moments that the real one lacks, so this one's may not be real.", "This is the lowest state found from 11 collinear starts. The list's distances and energies, per As, are from rougher runs with fewer k-points, on the structure relaxed from parallel spins. With the two compared states relaxed and with the full k-points, the best other state lies 34 meV per As higher. One rougher run, whose opposed spins are slight within the atomic spheres, ended 7.4 meV per As above parallel spins, and isn't counted among the other states. So parallel spins may lead by less or not at all.", "It is a half-metal, with its gap in the majority spin."]}}